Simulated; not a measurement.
{"formula": "Ba2OsO5(OH)", "space_group": "Cm", "property": "Bader charges", "method": {"name": "r²SCAN, with Bader's analysis of the density", "program": "our DFT code", "known_error": "In our tests on over 100 crystals, our DFT code's and VASP's mean charges of an element differed by 0.01 e in the median, and by about 0.3 e at most, in perchlorates, where our DFT code's match a calculation with all the electrons."}, "notes": ["Sites are numbered by element in the order of the structure's list, and are given only where an element's atoms differ by 0.05 e or more.", "A Bader charge is not an oxidation state: in a salt it's usually smaller, and in an alloy it also counts how the atoms share the space.", "Our own script averages the atoms' charges, and gives any maximum of the density on a bond between two like atoms of a non-metal or metalloid to those atoms.", "The values leave out spin–orbit coupling.", "The remaining notes are on the crystal's structure and ground state.", "The magnetic orders were compared without spin–orbit coupling, which is strong on Os, and can change which is lowest.", "r²SCAN can choose the wrong magnetic order, or give one to a crystal that really has none."], "caution": "The crystal's structure or ground state is in some doubt; see the notes after the results.", "structure": {"cell": {"a": 8.005, "b": 9.055, "c": 5.479, "beta": 133.03}, "sites": [["Ba", "4b", 0, 0.2367, 0], ["Os", "2a", 0.5013, 0, 0.5041], ["O", "2a", 0.1829, 0, 0.3986], ["O", "2a", 0.2842, 0, 0.0513], ["O", "2a", 0.6197, 0, 0.9236], ["O", "2a", 0.7565, 0, 0.5733], ["O", "4b", 0.4972, 0.2108, 0.5021], ["H", "2a", 0.1889, 0, 0.5813]], "relaxed_in": "r²SCAN", "starting_structure": "a calculated one from the Alexandria database"}, "values": {"mean_charges_e": {"Ba": 1.64, "Os": 2.69, "O": -1.09, "H": 0.58}, "charges_of_unlike_sites_e": {"O1": -1.26, "O2": -1.02, "O3": -0.99, "O4": -0.99, "O5": -1.15}, "mean_basin_volumes_Å3": {"Ba": 23.1, "Os": 9.5, "O": 14.5, "H": 2.5}}, "ground_state": {"method": "r²SCAN", "program": "our DFT code", "energy_above_hull_meV_per_atom": 0, "magnetic_order": "antiferromagnetic"}, "notes_on_the_results": {"notes": ["The remaining notes are on the crystal's structure and ground state.", "Without a U, the gap in r²SCAN of a compound with moments on an open d shell can be several times too narrow."]}, "run_times": {"this_property": ["Our DFT code, r²SCAN single point with Bader charges (20 atoms, 128 k-points, spin-polarised): 36 s on 16 vCPUs (AMD EPYC)."]}}